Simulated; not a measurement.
{"formula": "ZrRhP", "space_group": "Pnma", "property": "surface energy and work function", "of": {"face": "(0 0 1)", "termination": "Rh, with P at 0.44 Å beneath it as cut"}, "method": {"name": "r²SCAN on a slab", "program": "dft", "known_error": "In our r²SCAN tests, work functions were 0.2 eV too low on average and up to 0.7 (37 faces of 16 crystals), and five elements' mean surface energies within 21% of measurement; compounds' are untested."}, "notes": ["The surface stress is rough: in our test on one face of a metal, it went from 0.8 to 1.9 N/m with the mesh and the thickness.", "The slab is bare and stoichiometric. A learned potential (PET-OMat) chose its cut and starting positions, from which r²SCAN relaxed it. A reconstruction may have been missed, and no other thickness was tried."], "caution": "The crystal's structure or ground state is in some doubt; see the notes after the results.", "structure": {"cell": {"a": 6.517, "b": 3.799, "c": 7.407}, "sites": [["Zr", "4c", 0.0267, 0.25, 0.1807], ["Rh", "4c", 0.1436, 0.25, 0.5626], ["P", "4c", 0.2605, 0.25, 0.878]], "relaxed_in": "r²SCAN", "starting_structure": "a calculated one from the Materials Project", "slab": {"atoms": 24, "thickness_A": 14.8, "surface_cell": {"a": 3.8, "b": 6.52, "gamma": 90.0}}}, "values": {"surface_energy_J_per_m2": 1.97, "work_function_eV": 3.93, "tensile_surface_stress_averaged_over_directions_N_per_m": 1.9, "outer_atoms_move_out_from_slab_middle_A": {"Rh": -0.26}}, "ground_state": {"method": "r²SCAN", "program": "dft", "energy_above_hull_meV_per_atom": 0, "magnetic_order": "none"}, "notes_on_the_results": {"notes": ["The cut breaks 16.2 Rh–P (2.42 Å), 16.2 Zr–Rh (2.93 to 3.08 Å), 8.1 Rh–Rh (2.82 Å), 8.1 Zr–P (2.71 Å) and 8.1 Zr–Zr (3.30 Å) bonds per nm², for the two new faces together.", "The remaining notes are on the crystal's structure and ground state.", "The ground state's bands, in r²SCAN, touch or overlap only slightly, and that functional can close a real gap."]}, "run_times": {"this_property": ["The learned potential PET-OMat, first guess at the structure, which DFT may not use (12 atoms): 11 s on 4 vCPUs (AMD EPYC).", "The learned potential PET-OMat, screening and relaxations of candidate slabs, 3 runs (at most 112 atoms): from 39 s (1 face) to 2.5 min (13 faces) on 16 vCPUs, summing to 3.9 min.", "r²SCAN relaxation in a fixed cell (60 atoms, 20 k-points, cell with vacuum, 5 steps): 5 s on one H100 GPU.", "r²SCAN relaxation in a fixed cell, 2 runs (24 atoms, cell with vacuum): 32 s (50 k-points, 7 steps) and 48 s (60 k-points, 6 steps) on 16 vCPUs (AMD EPYC).", "r²SCAN single point, 5 runs: from 9 s (12 atoms, 1,215 k-points) to 62 s (60 atoms, 48 k-points, cell with vacuum) on 16 vCPUs (AMD EPYC), summing to 2.6 min.", "r²SCAN single point (12 atoms, 1,296 k-points): 86 s on 4 vCPUs (Intel Xeon Platinum 8488C).", "Together these used 2.2 vCPU-hours and 5 s of an H100.", "These runs were for 3 cuts of its faces together."]}}